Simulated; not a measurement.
{"material": "amorphous Ba₂Nd₂O₅ on 4H-SiC", "family": "amorphous insulators on GaN and silicon carbide", "design": {"channel": "4H-SiC", "host": "Nd", "guest": "Ba", "share": 0.5, "nitrogen": 0}, "what": "one cell of amorphous Ba₂Nd₂O₅", "formula": "Ba20Nd20O50", "method": "Quenched from the melt with the learned potential PET-MAD, which also gave the vibrations, and relaxed with its cell in r²SCAN (our DFT code). The gap with vibrations is from one snapshot, so its difference from the gap at rest is noisy. A gap is at Γ. It passes over one filled level for every 20 anions, and up to as many empty ones that are spread over fewer than ten atoms. The optical permittivity is from r²SCAN in VASP.", "check_against_measurements": {"summary": "Barriers for holes were compared with 18 photoemission values from three groups, mostly of simple oxides on GaN. A change of insulator within one group's values was 0.63 eV off, against 1.03 eV for predicting no change, but among the metal oxides alone it was hardly better than predicting no change. Barriers for electrons failed the same check (1.6 eV off, no better than no change), and oxynitrides, the interface's own dipole and the other properties are unchecked.", "properties": {"barrier for holes": {"bar": "missed, with an error in a change of 0.63 eV, where 0.5 was allowed and predicting no change gives 1.03", "least_change_taken_as_resolved": "0.65 eV"}}, "failed": {"barrier for electrons": "an error in a change of 1.63 eV, against a bar of 0.50 and 1.60 for predicting no change"}}, "known_limit": "Against 12 measured cases on GaN and SiC, ten of this method's conduction edges were within about 0.8 eV, as often high as low. MgO's was about 3 eV too low, and that of an oxide of Al and Ti 1.5 eV too high. So a change in the barrier for electrons between insulators was no better than predicting none. Where our DFT code holds a lanthanide's 4f shell in the core, it uses pslibrary's PAW files with an added f projector. That projector was set by agreement with VASP, so a repeat in VASP isn't wholly independent.", "caveats": ["The learned potential treated Nd as La. DFT has Nd with its 4f shell in the core, so the edges leave out any 4f levels.", "By our own rule, a cell is partly crystallised if its cations' strongest Bragg peak is over half a perfect crystal's. Glassy ones have 0.15 to 0.4 of it, and some lie between.", "The hybrid's gaps of these glasses can miss those of real films by about 2 eV either way. Silica's is 9.9 eV against a measured 8.9 (Afanas'ev and Stesmans, 2000), and MgO's barriers on GaN are 2.3 eV for holes and 0.1 for electrons, against a measured 1.2 and 2.8 (Supardan and colleagues, 2019)."], "quench_ps": 13.8, "partly_crystallised": false, "density_g_cm3": 5.633, "optical_permittivity_zz": 3.736, "gap_ev": {"r2scan": 2.539, "hse06": 3.405, "dielectric_dependent_pbe0": 4.266, "dielectric_dependent_pbe0_with_vibrations": 4.216}, "cations": {"Ba": {"anions_around": 4.9, "median_bond_angstrom": 2.635}, "Nd": {"anions_around": 5.3, "median_bond_angstrom": 2.373}}, "largest_force_left_ev_angstrom": 0.048, "structure_from_learned_potential": {"lattice_angstrom": [[12.509, 0.0, 0.0], [0.0, 12.509, 0.0], [0.0, 0.0, 12.509]], "sites_fractional": [["Nd", 0.713, 0.8358, 0.1407], ["Ba", 0.7224, 0.4497, 0.1531], ["Nd", 0.5671, 0.1092, 0.1221], ["O", 0.3964, 0.711, 0.3873], ["Nd", 0.0269, 0.1582, 0.3164], ["Nd", 0.4191, 0.1438, 0.8617], ["O", 0.8358, 0.8976, 0.9821], ["O", 0.4529, 0.961, 0.8003], ["Ba", 0.978, 0.6759, 0.5896], ["Nd", 0.6899, 0.5058, 0.7213], ["Ba", 0.7035, 0.7927, 0.6451], ["Ba", 0.9887, 0.6331, 0.27], ["O", 0.6044, 0.0082, 0.4869], ["O", 0.3021, 0.7734, 0.8961], ["Nd", 0.6666, 0.2857, 0.8968], ["Ba", 0.0623, 0.4029, 0.1111], ["O", 0.1251, 0.2355, 0.4564], ["Ba", 0.2134, 0.8135, 0.3456], ["O", 0.0433, 0.0433, 0.17], ["O", 0.565, 0.9207, 0.0608], ["O", 0.5455, 0.1614, 0.7144], ["O", 0.5642, 0.497, 0.2818], ["Ba", 0.5248, 0.3412, 0.4479], ["Nd", 0.1579, 0.1304, 0.0476], ["O", 0.8194, 0.5262, 0.3184], ["Nd", 0.3474, 0.4228, 0.8257], ["Ba", 0.2073, 0.6368, 0.0297], ["O", 0.0334, 0.245, 0.993], ["O", 0.7584, 0.9614, 0.7364], ["Nd", 0.0118, 0.878, 0.0906], ["O", 0.0511, 0.5192, 0.4507], ["Ba", 0.4207, 0.602, 0.5599], ["Ba", 0.3664, 0.8698, 0.0863], ["O", 0.8193, 0.6246, 0.7232], ["Ba", 0.9644, 0.2869, 0.8082], ["O", 0.0237, 0.82, 0.4337], ["O", 0.5841, 0.1165, 0.9391], ["Ba", 0.8805, 0.3829, 0.4402], ["O", 0.2575, 0.0156, 0.6238], ["O", 0.0853, 0.9825, 0.9478], ["O", 0.9335, 0.294, 0.2565], ["O", 0.3568, 0.1283, 0.0461], ["Nd", 0.2178, 0.1919, 0.6171], ["Nd", 0.683, 0.6182, 0.3865], ["O", 0.604, 0.7662, 0.8406], ["O", 0.5273, 0.1903, 0.289], ["O", 0.4015, 0.6693, 0.1146], ["O", 0.2801, 0.2555, 0.7788], ["O", 0.7073, 0.6611, 0.0891], ["Nd", 0.4362, 0.7707, 0.7739], ["O", 0.8918, 0.8129, 0.2173], ["Nd", 0.1808, 0.4134, 0.3867], ["Ba", 0.7392, 0.1566, 0.6491], ["O", 0.6132, 0.5427, 0.544], ["O", 0.4503, 0.5709, 0.7687], ["O", 0.811, 0.7261, 0.4845], ["O", 0.1896, 0.2437, 0.2053], ["O", 0.3784, 0.1861, 0.523], ["O", 0.8229, 0.1596, 0.8739], ["Ba", 0.0465, 0.9868, 0.5584], ["Nd", 0.8536, 0.8728, 0.3817], ["O", 0.211, 0.513, 0.2322], ["O", 0.4839, 0.8199, 0.5907], ["Nd", 0.9225, 0.9906, 0.8226], ["Ba", 0.3665, 0.3307, 0.1075], ["Ba", 0.5476, 0.6152, 0.9789], ["Ba", 0.3356, 0.1352, 0.3301], ["O", 0.4685, 0.326, 0.9187], ["Ba", 0.1957, 0.9125, 0.7947], ["O", 0.7159, 0.2657, 0.4657], ["O", 0.0139, 0.8624, 0.7109], ["O", 0.9964, 0.5966, 0.0604], ["Nd", 0.461, 0.0357, 0.6125], ["O", 0.021, 0.1221, 0.7099], ["O", 0.3689, 0.9411, 0.3016], ["Nd", 0.6991, 0.1176, 0.3693], ["O", 0.3471, 0.4601, 0.4342], ["O", 0.2618, 0.4412, 0.9788], ["Nd", 0.6405, 0.9488, 0.8842], ["O", 0.8904, 0.0584, 0.4167], ["Ba", 0.8571, 0.143, 0.0765], ["O", 0.6962, 0.4767, 0.9158], ["Ba", 0.8448, 0.651, 0.9374], ["O", 0.7205, 0.033, 0.2033], ["O", 0.1608, 0.7995, 0.1583], ["Nd", 0.5055, 0.8632, 0.399], ["O", 0.6872, 0.2589, 0.0795], ["O", 0.7696, 0.3453, 0.7262], ["Nd", 0.3955, 0.5753, 0.2668], ["O", 0.6607, 0.8001, 0.3232]]}, "structure_after_r2scan": {"lattice_angstrom": [[11.897, -0.12, 0.036], [-0.12, 12.582, 0.485], [0.036, 0.485, 12.686]], "sites_fractional": [["Nd", 0.7088, 0.8264, 0.1393], ["Ba", 0.7324, 0.4454, 0.1661], ["Nd", 0.5678, 0.0965, 0.1126], ["O", 0.3949, 0.703, 0.3894], ["Nd", 0.0256, 0.1583, 0.3149], ["Nd", 0.4263, 0.1518, 0.8493], ["O", 0.8331, 0.9132, 0.9889], ["O", 0.4485, 0.9598, 0.8012], ["Ba", 0.9761, 0.6678, 0.574], ["Nd", 0.6781, 0.5159, 0.7245], ["Ba", 0.733, 0.8103, 0.6583], ["Ba", 0.9887, 0.6239, 0.2509], ["O", 0.5829, 0.0101, 0.4712], ["O", 0.299, 0.7514, 0.8789], ["Nd", 0.6803, 0.2953, 0.9034], ["Ba", 0.0768, 0.3938, 0.1099], ["O", 0.1089, 0.2355, 0.4575], ["Ba", 0.2047, 0.8055, 0.3381], ["O", 0.0489, 0.0369, 0.1825], ["O", 0.5644, 0.9191, 0.0571], ["O", 0.5331, 0.1629, 0.6972], ["O", 0.5603, 0.494, 0.2834], ["Ba", 0.5209, 0.3417, 0.4673], ["Nd", 0.1699, 0.1288, 0.0583], ["O", 0.8179, 0.5223, 0.3328], ["Nd", 0.3545, 0.4252, 0.831], ["Ba", 0.2076, 0.6315, 0.0284], ["O", 0.0494, 0.2461, 0.9917], ["O", 0.7611, 0.9826, 0.7437], ["Nd", 0.0089, 0.8904, 0.0945], ["O", 0.0579, 0.5184, 0.4623], ["Ba", 0.4012, 0.5997, 0.565], ["Ba", 0.3599, 0.8689, 0.0814], ["O", 0.8211, 0.6309, 0.7204], ["Ba", 0.9848, 0.2967, 0.8068], ["O", 0.0238, 0.8338, 0.441], ["O", 0.5935, 0.121, 0.9295], ["Ba", 0.8857, 0.3702, 0.447], ["O", 0.2507, 0.0203, 0.6303], ["O", 0.0955, 0.9931, 0.9544], ["O", 0.9299, 0.2942, 0.2529], ["O", 0.3675, 0.1249, 0.0396], ["Nd", 0.2121, 0.1948, 0.6164], ["Nd", 0.6786, 0.6147, 0.3926], ["O", 0.6159, 0.7711, 0.8431], ["O", 0.5229, 0.1843, 0.2658], ["O", 0.3997, 0.6751, 0.1179], ["O", 0.282, 0.2742, 0.7624], ["O", 0.709, 0.6582, 0.0874], ["Nd", 0.447, 0.7696, 0.7683], ["O", 0.8895, 0.8058, 0.2175], ["Nd", 0.1779, 0.4111, 0.392], ["Ba", 0.7377, 0.1744, 0.6554], ["O", 0.6003, 0.5342, 0.5461], ["O", 0.469, 0.5719, 0.7656], ["O", 0.7989, 0.7318, 0.4854], ["O", 0.1957, 0.232, 0.2088], ["O", 0.3727, 0.1846, 0.5149], ["O", 0.8373, 0.1728, 0.8785], ["Ba", 0.0301, 0.9908, 0.5644], ["Nd", 0.8488, 0.8738, 0.3693], ["O", 0.2085, 0.5102, 0.2374], ["O", 0.4678, 0.8229, 0.5901], ["Nd", 0.9271, 0.009, 0.8321], ["Ba", 0.4028, 0.321, 0.1092], ["Ba", 0.5422, 0.6121, 0.9833], ["Ba", 0.3365, 0.1222, 0.3347], ["O", 0.4815, 0.3225, 0.9056], ["Ba", 0.1974, 0.9117, 0.8027], ["O", 0.7135, 0.2583, 0.4611], ["O", 0.9964, 0.8759, 0.7288], ["O", 0.9864, 0.574, 0.0606], ["Nd", 0.4517, 0.0323, 0.6092], ["O", 0.0281, 0.1357, 0.7076], ["O", 0.3692, 0.9317, 0.292], ["Nd", 0.6883, 0.1202, 0.3603], ["O", 0.3436, 0.4606, 0.4425], ["O", 0.2844, 0.4431, 0.9883], ["Nd", 0.637, 0.9517, 0.8844], ["O", 0.8798, 0.0539, 0.4079], ["Ba", 0.8606, 0.1411, 0.079], ["O", 0.696, 0.4826, 0.9149], ["Ba", 0.8437, 0.6518, 0.9298], ["O", 0.7178, 0.02, 0.2108], ["O", 0.1504, 0.7862, 0.1497], ["Nd", 0.5037, 0.8578, 0.3995], ["O", 0.687, 0.2574, 0.0828], ["O", 0.7619, 0.3574, 0.7296], ["Nd", 0.3929, 0.5764, 0.2734], ["O", 0.6526, 0.7904, 0.316]]}, "run_times": ["r²SCAN and HSE06 on the channel's crystal in our DFT code (8 atoms): 8 s on 16 vCPUs (Intel Xeon).", "melt, quench and vibrations of the glass with PET-MAD, 6 runs (90 atoms): 1,084 to 1,585 s each on 4 vCPUs (AMD EPYC).", "r²SCAN relaxation of the glass in our DFT code, 6 runs (90 atoms): 203 to 936 s each on 16 vCPUs (AMD EPYC, Intel Xeon).", "levels of the glass in our DFT code, once with HSE06 and twice with dielectric-dependent PBE0, 6 runs (90 atoms): 260 to 542 s each on 16 vCPUs (AMD EPYC).", "melt and quench of the insulator on the channel with PET-MAD, 10 runs (261 atoms): 776 to 1,365 s each on 16 vCPUs (AMD EPYC, Intel Xeon).", "r²SCAN relaxation of the stack in our DFT code, 10 runs (357 atoms): 245 to 830 s each on 16 vCPUs (AMD EPYC, Intel Xeon)."]}